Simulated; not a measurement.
{"formula": "Ca3Al2N4", "space_group": "P2_12_12_1", "property": "electric field gradients and quadrupole couplings", "method": {"name": "r²SCAN", "program": "dft", "known_error": "In our tests on 74 crystals, 83 quadrupole couplings of various elements lay typically 10% from the measured ones, and within 25% four times in five, though small ones can be far off."}, "notes": ["The gradients are for atoms at rest. Vzz is the tensor's principal value of largest size. A coupling is the size of eQVzz/h, for the isotope's tabulated quadrupole moment Q (Stone, IAEA, INDC(NDS)-0833, 2021). A site's number counts its element's sites in the structure's order.", "The remaining notes are on the crystal's structure and ground state.", "The gap in r²SCAN is typically 20 to 30% too narrow, by our tests."], "caution": "Some of these results are doubtful; see the notes after them.", "structure": {"cell": {"a": 5.809, "b": 10.668, "c": 15.826}, "sites": [["Ca", "4a", 0.0022, 0.0105, 0.4265], ["Ca", "4a", 0.0327, 0.5093, 0.6799], ["Ca", "4a", 0.0368, 0.9719, 0.2038], ["Ca", "4a", 0.2077, 0.7586, 0.5617], ["Ca", "4a", 0.222, 0.7326, 0.9412], ["Ca", "4a", 0.2394, 0.7361, 0.3332], ["Al", "4a", 0.0074, 0.0183, 0.6309], ["Al", "4a", 0.0137, 0.9911, 0.0069], ["Al", "4a", 0.2368, 0.2436, 0.6283], ["Al", "4a", 0.2447, 0.7503, 0.7486], ["N", "4a", 0.0194, 0.1664, 0.7035], ["N", "4a", 0.0226, 0.2081, 0.328], ["N", "4a", 0.1186, 0.3651, 0.1724], ["N", "4a", 0.1197, 0.3727, 0.5656], ["N", "4a", 0.1289, 0.8872, 0.6907], ["N", "4a", 0.1293, 0.1265, 0.9421], ["N", "4a", 0.2183, 0.526, 0.4113], ["N", "4a", 0.2254, 0.0956, 0.5553]], "relaxed_in": "r²SCAN", "starting_structure": "a measured one from the Crystallography Open Database"}, "values": {"sites": {"Ca1": {"Vzz_1e21_V_per_m2": 6.0, "asymmetry": 0.27, "isotope": "43Ca", "quadrupole_coupling_size_MHz": 5.92, "highest_NQR_line_MHz": 1.26}, "Ca2": {"Vzz_1e21_V_per_m2": 5.38, "asymmetry": 0.73, "isotope": "43Ca", "quadrupole_coupling_size_MHz": 5.3, "highest_NQR_line_MHz": 1.07}, "Ca3": {"Vzz_1e21_V_per_m2": 5.37, "asymmetry": 0.84, "isotope": "43Ca", "quadrupole_coupling_size_MHz": 5.3, "highest_NQR_line_MHz": 1.05}, "Ca4": {"Vzz_1e21_V_per_m2": -5.59, "asymmetry": 0.81, "isotope": "43Ca", "quadrupole_coupling_size_MHz": 5.51, "highest_NQR_line_MHz": 1.1}, "Ca5": {"Vzz_1e21_V_per_m2": 3.66, "asymmetry": 0.67, "isotope": "43Ca", "quadrupole_coupling_size_MHz": 3.61, "highest_NQR_line_MHz": 0.737}, "Ca6": {"Vzz_1e21_V_per_m2": -3.26, "asymmetry": 0.5, "isotope": "43Ca", "quadrupole_coupling_size_MHz": 3.21, "highest_NQR_line_MHz": 0.671}, "Al1": {"Vzz_1e21_V_per_m2": 2.25, "asymmetry": 0.28, "Vzz_axis": "at 85° to its shortest bond (to N)", "isotope": "27Al", "quadrupole_coupling_size_MHz": 7.98, "highest_NQR_line_MHz": 2.36}, "Al2": {"Vzz_1e21_V_per_m2": -1.32, "asymmetry": 0.34, "Vzz_axis": "at 71° to its shortest bond (to N)", "isotope": "27Al", "quadrupole_coupling_size_MHz": 4.7, "highest_NQR_line_MHz": 1.38}, "Al3": {"Vzz_1e21_V_per_m2": 2.31, "asymmetry": 0.21, "Vzz_axis": "at 83° to its shortest bond (to N)", "isotope": "27Al", "quadrupole_coupling_size_MHz": 8.18, "highest_NQR_line_MHz": 2.43}, "Al4": {"Vzz_1e21_V_per_m2": -1.02, "asymmetry": 0.84, "Vzz_axis": "at 25° to its shortest bond (to N)", "isotope": "27Al", "quadrupole_coupling_size_MHz": 3.6, "highest_NQR_line_MHz": 0.977}, "N1": {"Vzz_1e21_V_per_m2": 1.72, "asymmetry": 0.65, "isotope": "14N", "quadrupole_coupling_size_MHz": 0.851, "highest_NQR_line_MHz": 0.778}, "N2": {"Vzz_1e21_V_per_m2": -1.23, "asymmetry": 0.71, "isotope": "14N", "quadrupole_coupling_size_MHz": 0.606, "highest_NQR_line_MHz": 0.562}, "N3": {"Vzz_1e21_V_per_m2": 0.86, "asymmetry": 0.91, "isotope": "14N", "quadrupole_coupling_size_MHz": 0.423, "highest_NQR_line_MHz": 0.414}, "N4": {"Vzz_1e21_V_per_m2": -0.83, "asymmetry": 0.39, "isotope": "14N", "quadrupole_coupling_size_MHz": 0.409, "highest_NQR_line_MHz": 0.347}, "N5": {"Vzz_1e21_V_per_m2": -0.76, "asymmetry": 0.79, "isotope": "14N", "quadrupole_coupling_size_MHz": 0.375, "highest_NQR_line_MHz": 0.356}, "N6": {"Vzz_1e21_V_per_m2": 0.67, "asymmetry": 0.97, "isotope": "14N", "quadrupole_coupling_size_MHz": 0.33, "highest_NQR_line_MHz": 0.328}, "N7": {"Vzz_1e21_V_per_m2": -1.27, "asymmetry": 0.35, "isotope": "14N", "quadrupole_coupling_size_MHz": 0.629, "highest_NQR_line_MHz": 0.527}, "N8": {"Vzz_1e21_V_per_m2": -1.35, "asymmetry": 0.96, "isotope": "14N", "quadrupole_coupling_size_MHz": 0.669, "highest_NQR_line_MHz": 0.663}}}, "ground_state": {"method": "r²SCAN", "program": "dft", "energy_above_hull_meV_per_atom": 0, "magnetic_order": "none"}, "notes_on_the_results": {"notes": ["By Löwdin's projections, Al1's p orbital along the axis of Vzz holds 0.52 electrons, and the two across it 0.52 each on average; Al2's p orbital along the axis of Vzz holds 0.53 electrons, and the two across it 0.51 each on average; Al3's p orbital along the axis of Vzz holds 0.51 electrons, and the two across it 0.52 each on average. These counts move charge from anions to cations, so they compare only between sites with like neighbours, and to about 0.03 electron. In our tests an imbalance of under 0.2 electron followed the gradient poorly.", "Where the asymmetry is near 1, Vzz's sign and axis say little."]}, "run_times": {"this_property": ["r²SCAN single point with electric field gradients (72 atoms, 40 k-points): 45 s on 16 vCPUs (AMD EPYC).", "r²SCAN single point (72 atoms, 40 k-points): 80 s on 16 vCPUs (AMD EPYC).", "Together these used 33 vCPU-minutes."]}}